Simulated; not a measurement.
{"formula": "Sm3CoAlS7", "space_group": "P6_3", "property": "band gap and magnetic moments under pressure", "method": {"name": "r²SCAN, from cells of slightly less and more volume with the shape and atoms relaxed, at 0 K", "program": "our DFT code", "known_error": "In our tests of r²SCAN on nine mostly stiff crystals without moments, the gap's dE/d ln V was on average 1.0 eV from the measured one and its dE/dP 7 meV per GPa, though a soft crystal's error per GPa can be many times that, and those tests say nothing of a magnet's slopes; none of those tests used our PAW files with 4f in the core."}, "notes": ["With 4f held in the core, the band edges are those of the other electrons, and the real crystal may have a 4f level between them.", "The remaining notes are on the crystal's structure and ground state.", "Sm is calculated as trivalent, with its 4f electrons held in the core, so their moment and levels are left out. Its PAW file is pslibrary's, regenerated with an added f projector that was set by agreement with VASP.", "Sm's empty 4f level may really lie below the conduction band, and narrow the gap.", "r²SCAN can choose the wrong magnetic order, or give one to a crystal that really has none."], "caution": "Some of these results are doubtful; see the notes after them.", "values": {"gap_slope_with_pressure_meV_per_GPa": -48.3, "gap_slope_with_log_volume_eV": 3.16, "least_direct_gap_slope_with_log_volume_eV": 3.17, "log_moment_slope_with_log_volume": -0.01, "hydrostatic_bulk_modulus_GPa": 65.5}, "structure": {"cell": {"a": 9.764, "c": 6.179}, "sites": [["Sm", "6c", 0.1548, 0.3769, 0], ["Co", "2a", 0, 0, 0.3199], ["Al", "2b", "1/3", "2/3", 0.4243], ["S", "2b", "1/3", "2/3", 0.7845], ["S", "6c", 0.0988, 0.2323, 0.5857], ["S", "6c", 0.0928, 0.5698, 0.2755]], "relaxed_in": "r²SCAN", "starting_structure": "a calculated one from the Materials Project"}, "ground_state": {"method": "r²SCAN", "program": "our DFT code", "energy_above_hull_meV_per_atom": 16, "band_gap_eV": 0.73, "magnetic_order_without_4f_moments": "antiferromagnetic", "kind_of_order_is_decided_in_this_method": false}, "notes_on_the_results": {"notes": ["With 2% less and more volume (steps of 0.02 in ln V), and the shape and atoms relaxed, in the same magnetic order, the pressure changes by +1.37 and −1.25 GPa, which is a bulk modulus of 65.5 GPa. Each 1% of volume changes a by 0.34% and c by 0.31%.", "The r²SCAN gap changes by −64 meV when squeezed and by +62 meV when stretched, so dE/d ln V is 3.16 eV and dE/dP is −48.3 meV per GPa.", "The gap stays direct, so the least direct gap has nearly the same slope.", "The integral of the spin density's size, which is 0.26 μB per atom, changes by +0.03% when squeezed and by −0.03% when stretched, so d ln m/d ln V is −0.01.", "Its elastic constants didn't settle whether the structure is mechanically stable, and these results are for it with its symmetry kept.", "The remaining notes are on the crystal's structure and ground state.", "In its magnetic order, a distortion shifts atoms by up to 0.02 Å, which is averaged out in the structure that is given.", "Without a U, the gap in r²SCAN of a compound with moments on an open d shell can be several times too narrow."]}, "run_times": {"this_property": ["Our DFT code, r²SCAN relaxation in a fixed cell, 7 runs (48 atoms, 40 k-points, spin-polarised): from 3.8 min (3 steps) to 6.7 min (4 steps) on 16 vCPUs (AMD EPYC), summing to 36 min.", "Our DFT code, r²SCAN single point with band energies, 3 runs (48 atoms, 40 k-points, bands at 40 k-points, spin-polarised): 2.3 to 3.6 min each on 16 vCPUs (AMD EPYC), summing to 8.5 min.", "Together these used 12 vCPU-hours."]}}